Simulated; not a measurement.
{"property": "core-level binding energies and their shifts (XPS)", "surface": "bare β-Si₃N₄(0001)", "species": "SiH2(NEt2)2 (bis(diethylamino)silane), after a reaction on the surface. It is split into C8H21N2Si (bonded to the surface's N and Si) and H (bonded to the surface's Si). Within the adsorbate 1 Si–H bond opened.", "structure_from": "r²SCAN+rVV10 in our DFT code relaxed it, after a search with a learned potential. That search was for the whole adsorbate and met this product on the way, so other products may lie lower, and the barrier to it wasn't calculated. In that functional it lies at -5.37 eV from the clean slab and the free adsorbate.", "series": ["Core levels of the products of the adsorption of the disubstituted silanes, SiH2X2, on bare β-Si₃N₄(0001), changing the group X", "Core levels of the products of the adsorption of SiH2(NEt2)2 on β-Si₃N₄(0001), changing how the surface is ended"], "slab": "The slab was cut from the bulk crystal, with five atomic planes. Its lowest layers are held at the bulk's places, and their cut bonds are capped with H. Its top was annealed with the learned potential PET-MAD-S 1.6, and r²SCAN+rVV10 then chose among several forms. Here its cell has 46 Si, 62 N, 40 H and 8 C in all, on 1.50 nm², which makes 0.67 of the added species per nm². This is the cleaved face, whose threefold Si and twofold N atoms have states in the gap. The crystal's own narrow channels run straight through the slab, to its held back. The clean face is metastable, as a rearranged form of a slab of 123 atoms lies about 1.5 eV lower in r²SCAN+rVV10.", "definition": "A binding energy is the energy that takes one electron out of that atom's core shell, with the other electrons relaxed and the nuclei held, as in the main line of an X-ray photoelectron spectrum (XPS). It counts from the clean face's vacuum level, with the substrate's own lines held where they are on the clean face, as spectra are aligned in practice. A measured spectrum counts from the sample's Fermi level, and so lies several eV lower, so it's the distances between the lines here, the substrate's included, that compare with one. A shift is this line less the other, so that a positive one is a higher binding energy. Its initial-state part is the change in the depth of the shell's Kohn–Sham level without a hole, and its final-state part is the rest, which is negative where the hole is better screened. Satellites, multiplets and vibrations are left out.", "method": "Plane-wave PAW DFT in VASP 6.6.1, in r²SCAN, HSE06 and PBEsol, all on that one structure, with a cutoff of 450 eV, real-space projectors, Gaussian smearing of 0.05 eV, the Γ point, and the Coulomb kernel cut off across the vacuum. The PAW files are Si_GW, N_GW, H and C. Each energy is the difference of two self-consistent total energies, with and without the hole (ΔSCF). The hole is spherical and has no spin, and the rest of the core is frozen. The runs have no spin. The electron leaves the slab. Our own classical correction turns the thin slab, with a hole in every cell, into a thick solid with one hole. It treats the hole as a charge in a layered dielectric (after Komsa and Pasquarello, Phys. Rev. Lett. 110, 095505, 2013), whose permittivity is the slab's own answer to a field in r²SCAN. With a hole the bands' fillings are held, with few or no empty bands, so VASP's warnings of too few bands and of their order are expected. The energy is minimised until a step gains under 3 meV, or for at most 16 steps (twice, if those still gain over 30), in PBEsol from the ground state's orbitals, and then in each other functional from the last one's. That aims at the state which grows out of the ground state, though where the hole pulls an empty level down, electrons can drift into it. Charges are Bader's, from critic2, and count the hole's own. They're only a rough guide to a shift, since a hole makes its atom's basin swell, and the border between two atoms of one element moves easily. So a species' gain of Bader electrons overstates what the hole draws from the slab, most of all where its atom is bonded to the surface. A bond here is a distance within about 0.4 Å of the sum of two covalent radii. For H that is 0.3 Å, so a line's fragment may be named without an H that bridges to the surface.", "scale": "The calculation gives only differences, so each functional is made to match one measured line of each element, which no shift depends on: Si 2p3/2 at 107.1 eV in SiH4 gas (our estimate from the 107.3 eV that Ozaki et al., 2016 give for Si 2p, which we take for the doublet's centre); N 1s at 405.52 eV in NH3 gas (as given by Jana and Herbert, 2023); C 1s at 290.84 eV in CH4 gas (as given by Wang and Chong, 2025).", "known_errors": "Our lab check was on OH, water and small molecules on oxides, half of them on TiO₂. r²SCAN missed 14 measured shifts between two lines of one element in one sample by 0.30 eV on average, or 11% of their mean size (HSE06 by 0.31 eV and PBEsol by 0.29 eV), and by 1.1 at most, and had the right sign in 14 of the 14 of 0.2 eV or more. It missed 4 distances between lines of unlike elements by 0.34 eV on average, or 0.16% (HSE06 by 0.26 eV and PBEsol by 0.53 eV), and by 0.5 at most. That met our own marks. It had no case like this one, with such a species on this sort of substrate, so these values' errors may be larger. On the molecules by which we chose the PAW files, r²SCAN's shifts differed on average from those of all-electron PySCF, whose whole core relaxes, by 0.18 eV for Si (7%; 6 molecules; 0.11 eV in the final-state part alone), 0.04 eV for N (1%; 8 molecules; 0.02 eV in the final-state part alone) and 0.05 eV for C (1%; 10 molecules; 0.03 eV in the final-state part alone). In tests on a few insulators and semiconductors, a line moved by 0.03 eV on average and 0.16 at most with the holes twice as far apart, at the same coverage (21 holes, in PBEsol); by 0.03 eV on average and 0.10 at most with a thicker slab (9 holes, in PBEsol); by 0.01 eV on average and 0.08 at most with a finer k-mesh (15 holes, in PBEsol); by 0.03 eV on average and 0.13 at most with a cutoff of 600 eV and exact projectors (9 holes, in r²SCAN). Between our thin slabs of one compound, the distance of the substrate's own lines from each other varies by up to about 0.4 eV (0.7 in SrTiO₃). No shift of a surface species from a free molecule was checked against measurements, and such a one also has the error of the face's vacuum level. The lines are for this coverage, and include the field of the species in the other cells. In three PBEsol tests outside metals, a quarter of the coverage moved a line by 0.14 to 0.37 eV, or 14 to 27% of the species' change to the vacuum level. A line also depends on its structure: bonds 0.02 Å shorter moved one molecule's Hf 4f by 0.22 eV.", "substrate": {"about": "Its own lines are of a hole on one atom near the clean slab's middle, which is only 3 Å under its outermost atoms, moved by their initial-state shifts to the mean of that element's atoms there.", "binding_energy_eV": {"Si 2p3/2": {"r²SCAN": 106.81, "HSE06": 106.81, "PBEsol": 106.73}, "N 1s": {"r²SCAN": 402.64, "HSE06": 402.66, "PBEsol": 402.81}}, "standard_deviation_of_those_atoms'_levels_in_r²SCAN_eV": {"Si": 0.15, "N": 0.25}, "electronic_permittivity_in_the_slab's_middle_in_r²SCAN": 4.3, "change_of_the_vacuum_level_from_the_clean_face's_in_r²SCAN_eV": -1.51}, "lines": [{"line": "Si 2p3/2", "atom": "Si1", "which_is": "Si in C8H21N2Si, bonded to H and 2 N, and to N of the surface", "atoms_like_it_with_itself": 1, "bond_lengths_ang": {"H": [1.47], "N": [1.72, 1.86], "surface N": [1.71]}, "height_over_the_clean_face's_outermost_heavy_atom_ang": 1.4, "binding_energy_eV": {"r²SCAN": 107.53, "HSE06": 107.57, "PBEsol": 107.42}, "shifts": [{"from": "the substrate's own line", "eV": {"r²SCAN": 0.72, "HSE06": 0.75, "PBEsol": 0.69}, "initial-state_part_in_r²SCAN_eV": 0.6, "final-state_part_in_r²SCAN_eV": 0.12}, {"from": "free SiH2(NEt2)2's Si bonded to 2 H and 2 N", "eV": {"r²SCAN": 1.41, "HSE06": 1.41, "PBEsol": 1.36}, "initial-state_part_in_r²SCAN_eV": 2.67, "final-state_part_in_r²SCAN_eV": -1.26}], "in_r²SCAN": {"bader_charge_without_and_with_the_hole_e": [2.94, 2.64], "species'_gain_of_bader_electrons_with_the_hole": 0.4, "correction_for_the_hole's_images_already_included_eV": 2.15}}, {"line": "N 1s", "atom": "N2", "which_is": "N in C8H21N2Si, bonded to 2 C and Si, and to Si of the surface", "atoms_like_it_with_itself": 1, "bond_lengths_ang": {"C": [1.52, 1.54], "Si": [1.86], "surface Si": [1.95]}, "height_over_the_clean_face's_outermost_heavy_atom_ang": 1.5, "binding_energy_eV": {"r²SCAN": 405.9, "HSE06": 405.99, "PBEsol": 405.99}, "shifts": [{"from": "the substrate's own line", "eV": {"r²SCAN": 3.27, "HSE06": 3.34, "PBEsol": 3.18}, "initial-state_part_in_r²SCAN_eV": 3.19, "final-state_part_in_r²SCAN_eV": 0.08}, {"from": "free SiH2(NEt2)2's N bonded to 2 C and Si", "eV": {"r²SCAN": 2.37, "HSE06": 2.42, "PBEsol": 2.29}, "initial-state_part_in_r²SCAN_eV": 3.82, "final-state_part_in_r²SCAN_eV": -1.45}], "in_r²SCAN": {"bader_charge_without_and_with_the_hole_e": [-1.6, -1.38], "species'_gain_of_bader_electrons_with_the_hole": 0.21, "correction_for_the_hole's_images_already_included_eV": 2.17}}, {"line": "C 1s", "atom": "C3", "which_is": "C in C8H21N2Si, bonded to 2 H, C and N", "atoms_like_it_with_itself": 4, "bond_lengths_ang": {"H": [1.09, 1.09], "C": [1.52], "N": [1.52]}, "height_over_the_clean_face's_outermost_heavy_atom_ang": 2.1, "binding_energy_eV": {"r²SCAN": 291.79, "HSE06": 291.82, "PBEsol": 291.76}, "shifts": [{"from": "free SiH2(NEt2)2's C bonded to 2 H, N and C", "eV": {"r²SCAN": 0.62, "HSE06": 0.63, "PBEsol": 0.57}, "initial-state_part_in_r²SCAN_eV": 1.89, "final-state_part_in_r²SCAN_eV": -1.27}], "in_r²SCAN": {"bader_charge_without_and_with_the_hole_e": [0.21, -0.78], "species'_gain_of_bader_electrons_with_the_hole": 0.17, "range_of_the_like_atoms'_initial-state_shifts_from_this_one_eV": [-0.07, 0.31], "correction_for_the_hole's_images_already_included_eV": 2.24}}, {"line": "N 1s", "atom": "N4", "which_is": "N in C8H21N2Si, bonded to 2 C and Si", "atoms_like_it_with_itself": 1, "bond_lengths_ang": {"C": [1.43, 1.47], "Si": [1.72]}, "height_over_the_clean_face's_outermost_heavy_atom_ang": 2.4, "binding_energy_eV": {"r²SCAN": 404.6, "HSE06": 404.6, "PBEsol": 404.71}, "shifts": [{"from": "the substrate's own line", "eV": {"r²SCAN": 1.96, "HSE06": 1.95, "PBEsol": 1.9}, "initial-state_part_in_r²SCAN_eV": 1.65, "final-state_part_in_r²SCAN_eV": 0.31}, {"from": "free SiH2(NEt2)2's N bonded to 2 C and Si", "eV": {"r²SCAN": 1.06, "HSE06": 1.03, "PBEsol": 1.01}, "initial-state_part_in_r²SCAN_eV": 2.28, "final-state_part_in_r²SCAN_eV": -1.22}], "in_r²SCAN": {"bader_charge_without_and_with_the_hole_e": [-1.57, -1.35], "species'_gain_of_bader_electrons_with_the_hole": 0.21, "correction_for_the_hole's_images_already_included_eV": 2.24}}, {"line": "C 1s", "atom": "C5", "which_is": "C in C8H21N2Si, bonded to 3 H and C", "atoms_like_it_with_itself": 4, "bond_lengths_ang": {"H": [1.09, 1.09, 1.09], "C": [1.51]}, "height_over_the_clean_face's_outermost_heavy_atom_ang": 2.8, "binding_energy_eV": {"r²SCAN": 290.86, "HSE06": 290.85, "PBEsol": 290.84}, "shifts": [{"from": "free SiH2(NEt2)2's C bonded to 3 H and C", "eV": {"r²SCAN": 0.66, "HSE06": 0.64, "PBEsol": 0.61}, "initial-state_part_in_r²SCAN_eV": 1.68, "final-state_part_in_r²SCAN_eV": -1.02}], "in_r²SCAN": {"bader_charge_without_and_with_the_hole_e": [0.08, -1.1], "species'_gain_of_bader_electrons_with_the_hole": 0.14, "range_of_the_like_atoms'_initial-state_shifts_from_this_one_eV": [-0.16, 0.24], "correction_for_the_hole's_images_already_included_eV": 2.3}}, {"line": "Si 2p3/2", "atom": "Si6", "which_is": "surface Si bonded to 3 N, and to N of the species", "atoms_like_it_with_itself": 1, "bond_lengths_ang": {"N": [1.62, 1.75, 1.79], "species N": [1.95]}, "height_over_the_clean_face's_outermost_heavy_atom_ang": -0.2, "binding_energy_eV": {"r²SCAN": 107.09, "HSE06": 107.14, "PBEsol": 107.0}, "shifts": [{"from": "the substrate's own line", "eV": {"r²SCAN": 0.28, "HSE06": 0.33, "PBEsol": 0.27}, "initial-state_part_in_r²SCAN_eV": 0.35, "final-state_part_in_r²SCAN_eV": -0.07}], "in_r²SCAN": {"bader_charge_without_and_with_the_hole_e": [3.02, 2.85], "correction_for_the_hole's_images_already_included_eV": 1.99}}, {"line": "N 1s", "atom": "N7", "which_is": "surface N bonded to 2 Si, and to Si of the species", "atoms_like_it_with_itself": 1, "bond_lengths_ang": {"Si": [1.76, 1.76], "species Si": [1.71]}, "height_over_the_clean_face's_outermost_heavy_atom_ang": -0.2, "binding_energy_eV": {"r²SCAN": 403.34, "HSE06": 403.36, "PBEsol": 403.47}, "shifts": [{"from": "the substrate's own line", "eV": {"r²SCAN": 0.71, "HSE06": 0.7, "PBEsol": 0.66}, "initial-state_part_in_r²SCAN_eV": 0.65, "final-state_part_in_r²SCAN_eV": 0.06}], "in_r²SCAN": {"bader_charge_without_and_with_the_hole_e": [-2.31, -1.73], "correction_for_the_hole's_images_already_included_eV": 2.01}}, {"line": "Si 2p3/2", "atom": "Si8", "which_is": "surface Si bonded to H and 3 N", "atoms_like_it_with_itself": 1, "bond_lengths_ang": {"H": [1.46], "N": [1.71, 1.76, 1.77]}, "height_over_the_clean_face's_outermost_heavy_atom_ang": -0.3, "binding_energy_eV": {"r²SCAN": 106.98, "HSE06": 107.01, "PBEsol": 106.9}, "shifts": [{"from": "the substrate's own line", "eV": {"r²SCAN": 0.17, "HSE06": 0.2, "PBEsol": 0.17}, "initial-state_part_in_r²SCAN_eV": 0.14, "final-state_part_in_r²SCAN_eV": 0.03}], "in_r²SCAN": {"bader_charge_without_and_with_the_hole_e": [2.96, 2.68], "correction_for_the_hole's_images_already_included_eV": 1.98}}], "agreement_of_the_functionals": {"shifts_whose_sign_they_agree_on": 11, "shifts_whose_sign_they_disagree_on": 0, "their_mean_span": "0.07 eV, or 6% of the shifts' mean size"}, "clean_face's_top_atoms'_binding_energies_in_r²SCAN_eV": ["N bonded to 3 Si, 0.0 Å deep: 404.16", "Si bonded to 3 N, 0.5 Å deep: 107.24", "N bonded to 2 Si, 0.2 Å deep: 401.74", "Si bonded to 4 N, 1.6 Å deep: 106.64", "N bonded to 3 Si, 1.7 Å deep: 402.12", "N bonded to 3 Si, 1.7 Å deep: 402.98"], "structure": {"about": "In Å, with z along the outward normal. The atoms with lines are numbered, and the rest of the species and the slab's nearest atoms follow.", "cell_ang": [[13.158, 0.0, 0.0], [-6.579, 11.395, 0.0], [0.0, 0.0, 22.0]], "atoms": ["Si1 0.00 0.00 0.00", "N2 1.56 -1.01 0.13", "C3 1.25 -2.35 0.78", "N4 -1.32 -0.50 0.98", "C5 -2.99 -2.30 1.48", "Si6 2.48 -1.03 -1.59", "N7 -0.58 0.06 -1.61", "Si8 -1.44 1.59 -1.64", "H 0.48 1.26 0.57", "C -2.27 -1.44 0.46", "C -1.66 0.21 2.22", "C -2.86 1.14 2.08", "H -2.27 -2.87 2.07", "H -3.61 -1.71 2.16", "H -3.63 -2.99 0.94", "H -1.80 -2.08 -0.29", "H -3.10 -0.92 -0.15", "H -1.84 -0.52 3.02", "H -0.78 0.79 2.52", "H -3.74 0.61 1.73", "H -2.64 1.94 1.37", "H -3.10 1.59 3.05", "C 0.97 -2.33 2.27", "C 2.48 -0.21 1.06", "C 3.82 -0.86 1.36", "H 0.18 -1.64 2.55", "H 1.86 -2.11 2.86", "H 0.65 -3.34 2.55", "H 2.10 -3.00 0.59", "H 0.42 -2.79 0.23", "H 2.65 0.75 0.58", "H 1.92 -0.05 1.98", "H 3.76 -1.92 1.60", "H 4.51 -0.72 0.52", "H 4.26 -0.35 2.22", "H -1.04 2.37 -0.48", "N 3.37 0.33 -1.61", "N -0.99 2.34 -3.11", "N 1.48 -1.18 -3.02", "Si -0.23 -0.92 -3.02", "N -3.17 1.29 -1.44", "N 3.45 -2.53 -1.39", "Si -3.99 -0.19 -1.78", "N 1.02 -4.00 -1.62", "N -3.15 -3.52 -1.60", "Si 2.60 -3.95 -1.88", "Si -3.99 2.73 -1.87", "N -0.95 -2.50 -2.96", "Si -1.42 1.48 -4.54", "N -0.69 -0.10 -4.50", "Si 3.92 1.06 -2.99", "Si 2.40 -1.11 -4.51", "Si -2.67 -2.70 -3.00", "N -3.29 -1.07 -3.07", "Si 0.08 3.70 -3.02", "N -5.58 -0.18 -1.58", "Si 5.10 -2.54 -1.87", "N -3.17 4.09 -1.61", "N 1.02 3.69 -1.61"]}, "run_times": ["the ground state of a slab in VASP, in PBEsol and then r²SCAN and then HSE06, with its answer to a field (156 atoms): 1,500 s on 16 vCPUs (Intel Xeon).", "a core hole of a slab in VASP, in PBEsol and then r²SCAN and then HSE06, 8 runs (156 atoms): 649 to 1,055 s each on 16 vCPUs (AMD EPYC, Intel Xeon)."]}